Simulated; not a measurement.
{"formula": "GeNF", "space_group": "Cmc2_1", "property": "one free layer's structure and bands, and the energy to peel it off the crystal", "method": {"name": "r²SCAN+rVV10, with HSE06 for the gap that is marked so", "program": "dft", "known_error": "In our tests its exfoliation energies lay within the wide scatter of measurements for three crystals and 35% under the one measurement for a fourth, the gaps of 11 monolayers were on average a fifth narrower than tunnelling spectra give on a substrate (which itself narrows them), and the ionisation energies of three dichalcogenides were within 0.15 eV of the usual values on a substrate, so that with the narrow gaps their affinities came out 0.4 to 0.6 eV too large, while wide-gap BN's ionisation energy was 1.5 eV too small. Those tests were all without HSE06."}, "notes": ["The layer's values leave out spin–orbit coupling.", "The shortest contact between the crystal's layers is F–F.", "The layer was relaxed with about 14 Å of vacuum between its images, keeping its symmetry, and wasn't tested for distortions or unstable vibrations. Its cell is converged to about 0.3% by its stress, with any steps made between relaxations in fixed cells.", "The space group and the ground state are the bulk crystal's, as are the sizes of the errors in the later notes, though their warnings about the method hold for the layer too.", "The remaining notes are on the crystal's structure and ground state.", "The gap in r²SCAN+rVV10 is typically 20 to 30% too narrow, by our tests."], "caution": "Some of these results are doubtful; see the notes after them.", "values": {"exfoliation_energy_meV_per_Å2": 26.0, "exfoliation_energy_meV_per_atom": 68, "exfoliation_energy_from_a_better_stacking_meV_per_Å2": 27.9, "layer_band_gap_eV": 3.84, "layer_gap_is_direct": true, "layer_valence_top_at": "Γ", "layer_conduction_bottom_at": "Γ", "layer_band_gap_hse06_eV": 4.92, "layer_ionisation_energy_eV": 8.89, "layer_electron_affinity_eV": 5.06, "layer_magnetic_order": "none", "layer_thickness_between_outermost_nuclei_Å": 4.57, "layer_strain_when_freed_percent": {"least": -2.4, "greatest": 0.3}, "layer_spacing_in_the_crystal_Å": 4.82, "shortest_contact_between_layers_Å": 2.59}, "structure": {"free_layer": {"layer_group_in_its_standard_setting": "pm2_1n", "cell": {"a": 3.066, "b": 5.023, "gamma": 90.0}, "columns": ["element", "x", "y", "height_Å"], "atoms": [["Ge", 0.5, 0.5361, -0.623], ["Ge", 0.0, 0.0361, 0.623], ["N", 0.0, 0.7154, -0.254], ["N", 0.5, 0.2154, 0.254], ["F", 0.5, 0.4561, -2.287], ["F", 0.0, 0.956, 2.287]], "relaxed_in": "r²SCAN+rVV10"}, "bulk_crystal": {"cell": {"a": 3.056, "b": 9.644, "c": 5.147}, "sites": [["Ge", "4a", 0, 0.1917, 0], ["N", "4a", 0, 0.2692, 0.3258], ["F", "4a", 0, 0.0159, 0.0668]], "relaxed_in": "r²SCAN+rVV10", "starting_structure": "a calculated one from the Alexandria database"}}, "ground_state": {"method": "r²SCAN+rVV10", "program": "dft", "energy_above_hull_meV_per_atom": 29, "magnetic_order": "none"}, "notes_on_the_results": {"notes": ["By an estimate from runs of rigid layers, the crystal would gain 1.9 meV/Å² by sliding its layers to another stacking.", "Where the edges lie is less sure than the gap, since other valleys may come close.", "In HSE06, by the DFT code, at the same positions and without spin–orbit coupling, the layer's gap is 4.92 eV, direct or nearly so. The crystal's gap in HSE06 is 4.48 eV.", "The remaining notes are on the crystal's structure and ground state.", "The crystal lies 29 meV per atom above another structure of this formula, one from our own calculations in space group Pca2_1."]}, "run_times": {"this_property": ["r²SCAN+rVV10 single point, 2 runs (6 atoms): 10 s (240 k-points) and 12 s (40 k-points, cell with vacuum) on 4 vCPUs (AMD EPYC).", "r²SCAN+rVV10 relaxation in a fixed cell, 5 runs (6 atoms, 40 k-points, cell with vacuum): from 14 s (5 steps) to 21 s (6 steps) on 4 vCPUs (AMD EPYC), summing to 90 s.", "r²SCAN+rVV10 single point, 25 runs (6 atoms): from 7 s (40 k-points, cell with vacuum) to 33 s (240 k-points) on 4 vCPUs, summing to 6.0 min.", "r²SCAN+rVV10 single point with band energies, 2 runs (6 atoms, 40 k-points, cell with vacuum): 11 s (bands at 8 k-points) and 19 s (bands at 63 k-points) on 4 vCPUs (Intel Xeon).", "HSE06 single point with band energies, 2 runs (6 atoms): 8 s (72 k-points, bands at 2 k-points) and 12 s (24 k-points, bands at 1 k-point, cell with vacuum) on 16 vCPUs (AMD EPYC).", "Together these used 39 vCPU-minutes."]}}